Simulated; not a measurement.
{"formula": "C16H12Cd3N2O16", "space_group": "P-1", "property": "spin–orbit splittings at the band edges", "method": {"name": "r²SCAN with spin–orbit coupling", "program": "dft", "known_error": "In our tests on 11 semiconductors with no atom heavier than tellurium, r²SCAN's split-off energies were typically 5% under the measured ones (in Carrier and Wei, arXiv:cond-mat/0403409), while its gaps are usually too narrow, and its spin splittings have had only one test against measurement (Sakano et al., arXiv:1205.3005)."}, "notes": ["The bands, and so the gap, were made self-consistent with spin–orbit coupling, with no atom moved.", "The crystal has an inversion, which with time reversal keeps every level twofold, so no band's spins are split.", "Coordinates of k are in the reciprocal axes of the conventional cell.", "The remaining notes are on the crystal's structure and ground state.", "The gap in r²SCAN+rVV10 is typically 20 to 30% too narrow, by our tests."], "structure": {"cell": {"a": 6.479, "b": 8.337, "c": 9.962, "alpha": 109.06, "beta": 98.72, "gamma": 98.85}, "sites": [["N", "2i", 0.3089, 0.1359, 0.5488], ["H", "2i", 0.0382, 0.3517, 0.1115], ["H", "2i", 0.1256, 0.7819, 0.6235], ["H", "2i", 0.2086, 0.7204, 0.9355], ["H", "2i", 0.2081, 0.8275, 0.2161], ["H", "2i", 0.4618, 0.2405, 0.1229], ["H", "2i", 0.5265, 0.6584, 0.984], ["Cd", "1a", 0, 0, 0], ["Cd", "2i", 0.428, 0.4363, 0.6734], ["C", "2i", 0.0845, 0.5884, 0.3354], ["C", "2i", 0.1583, 0.7814, 0.4109], ["C", "2i", 0.1711, 0.8588, 0.5591], ["C", "2i", 0.2178, 0.8844, 0.3321], ["C", "2i", 0.2508, 0.037, 0.6243], ["C", "2i", 0.2765, 0.1287, 0.7857], ["C", "2i", 0.2892, 0.0626, 0.4056], ["C", "2i", 0.3554, 0.1822, 0.3275], ["O", "2i", 0.0737, 0.7383, 0.9666], ["O", "2i", 0.0859, 0.4873, 0.6478], ["O", "2i", 0.2041, 0.515, 0.2565], ["O", "2i", 0.224, 0.0345, 0.8557], ["O", "2i", 0.3087, 0.1199, 0.1906], ["O", "2i", 0.3508, 0.2905, 0.8369], ["O", "2i", 0.4482, 0.6629, 0.8927], ["O", "2i", 0.4584, 0.3336, 0.4052]], "relaxed_in": "r²SCAN+rVV10", "starting_structure": "a measured one from the Crystallography Open Database"}, "values": {"r²SCAN_gap_without_the_coupling_eV": 2.94, "r²SCAN_gap_with_the_coupling_eV": 2.93, "valence_top_at": "zone-boundary point k = (0.5, 0, −0.5)", "conduction_bottom_at": "zone-boundary point k = (0, 0.5, 0)", "valence_spin_splitting_meV": 0, "valence_spin_splitting_coefficient_α_eV_Å": 0, "conduction_spin_splitting_meV": 0, "conduction_spin_splitting_coefficient_α_eV_Å": 0}, "ground_state": {"method": "r²SCAN+rVV10", "program": "dft", "energy_above_hull_meV_per_atom": 140, "magnetic_order": "none"}, "notes_on_the_results": {"notes": ["Without the coupling, neither edge is a threefold level that lies clear of the other bands, so no split-off energy is given."]}, "run_times": {"this_property": ["r²SCAN single point, 2 runs (49 atoms): 11 s (24 k-points) and 24 s (96 k-points) on 16 vCPUs (AMD EPYC).", "r²SCAN single point with band energies, 2 runs (49 atoms, 24 k-points): 11 s (bands at 21 k-points) and 26 s (bands at 93 k-points) on 16 vCPUs (AMD EPYC).", "r²SCAN+SOC single point with band energies (49 atoms, 24 k-points, with a search for the band edges over many further k-points): 27 s on 16 vCPUs (AMD EPYC).", "Together these used 26 vCPU-minutes."]}}